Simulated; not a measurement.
{"material": "ZnO with Mg on 25% of the cation sites, with the dopants in quasi-random arrangement 4, stress-free", "wanted": "its permittivity, stiffness and piezoelectric constants", "series": ["ZnO with 12 Mg on cation sites, in a cell of 48 formula units, stress-free: the dopants' arrangement changes", "ZnO with n Mg on cation sites, in a cell of 48 formula units, with the dopants in quasi-random arrangement 4, stress-free: the number n changes"], "method": "Plane-wave PAW DFT in our DFT code, at 0 K, in a neutral periodic cell of 48 formula units, Zn36Mg12O48, with a smooth cutoff centred at 570 eV (510 in HSE06). Structures were searched with the learned potential PET-MAD, and relaxed on the forces of r²SCAN+rVV10. The cations are in one fixed quasi-random arrangement. The cell's a and c are relaxed, and it keeps its hexagonal shape. Values in r²SCAN, PBEsol, LDA and HSE06 are each relaxed again in that functional, on its own lattice. Gaps are between the last filled and the first empty level on four k-points that include Γ, after a search for lower electronic states. Optical permittivities and Born charges are by perturbation theory, on k-points that our DFT code refines. The ions' harmonic response, the stiffness and the Berry phases are by finite differences on a shifted 2×2×2 k-mesh, and in HSE06 on those four points.", "definitions": "Permittivities are relative and at fixed strain, stiffnesses are at fixed field, and piezoelectric constants are the proper ones. All are those of one domain, with no part from moving walls, hopping defects or a change of phase. Axis 3 is c, from a cation to the anion that it bonds along c, and the tensors are averaged about it. d33f = e33/C33 and e31f = e31 − e33·C13/C33 are a clamped film's, kt² = e33²/(e33² + ε₀·ε33·C33), and the sound speed is the longitudinal one at open circuit. The effective polar frequency is that at which one vibration with all the Born charges' strength would give the ions' part of the permittivity. The shifts are means along axis 3, for a field or a strain along it, and linearity is tested only there. Coordinations are Hoppe's effective ones.", "known_errors": ["Mean errors of r²SCAN+rVV10 against measurements at room temperature, with marks that were set beforehand: undoped wurtzites' stiffness, 5% on 15 values (mark 10%); undoped wurtzites' piezoelectric constants, 17% on 6 values (mark 20%); undoped wurtzites' static permittivity, 8% on 5 values (mark 15%); d33 in wurtzite alloys other than AlScN, 57% on 4 values (mark 30%), which misses; their gain in d33, 37% on 6 changes with doping (mark 50%); wurtzites' optical permittivity, 12% on 11 values (mark 10%) and 37% on 5 changes with doping (mark 50%), which misses.", "For ZnO and its alloys alone, the sizes were off by these amounts: static permittivity +12 to +18% (2 values); constants e +9 to +43% (3 values); constants d +71 to +122% (2 values); stiffness −19 to +14% (5 values); optical permittivity +13 to +20% (7 values).", "Most alloys' measured values are films' or resonators', and laboratories differ by up to about half, so that error may not all be the method's. Strained films, GaN's piezoelectric constants and hosts other than AlN, GaN and ZnO weren't checked against measurements.", "Against denser k-meshes, in three alloys, the semilocal permittivities, stiffnesses and e33 moved by 0.2% at most, and the shears' e by under 2%.", "In 8 polar cells VASP, along our DFT code's patterns of shifts, differed on average by 12.6% in the ions' part of ε33, 1.2% in e33 and 0.3% in C33.", "In 12 nitride alloys, the standard deviation between two or three quasi-random arrangements was 0 to 8% in e33, 1 to 12% in d33f and 0 to 5% in ε33."], "phases": {"wurtzite": {"static_permittivity_33": {"r²SCAN+rVV10": 8.5, "r²SCAN": 8.61, "PBEsol": 9.39, "LDA": 8.81, "HSE06": 8.29}, "static_permittivity_11": {"r²SCAN+rVV10": 7.58, "r²SCAN": 7.66, "PBEsol": 8.39, "LDA": 7.93, "HSE06": 7.3}, "optical_permittivity_33": {"r²SCAN+rVV10": 3.88, "r²SCAN": 3.84, "PBEsol": 4.4, "LDA": 4.28, "HSE06": 3.48}, "optical_permittivity_11": {"r²SCAN+rVV10": 3.81, "r²SCAN": 3.77, "PBEsol": 4.31, "LDA": 4.2, "HSE06": 3.42}, "e33_C_per_m2": {"r²SCAN+rVV10": 1.41, "r²SCAN": 1.35, "PBEsol": 1.34, "LDA": 1.41, "HSE06": 1.27}, "e31_C_per_m2": {"r²SCAN+rVV10": -0.66, "r²SCAN": -0.63, "PBEsol": -0.64, "LDA": -0.67, "HSE06": -0.58}, "e15_C_per_m2": {"r²SCAN+rVV10": -0.5, "r²SCAN": -0.47, "PBEsol": -0.48, "LDA": -0.51, "HSE06": -0.43}, "d33_pm_per_V": {"r²SCAN+rVV10": 14.3, "r²SCAN": 13.2, "PBEsol": 13.7, "LDA": 13.7, "HSE06": 11.6}, "d31_pm_per_V": {"r²SCAN+rVV10": -6.7, "r²SCAN": -6.2, "PBEsol": -6.5, "LDA": -6.6, "HSE06": -5.4}, "d15_pm_per_V": {"r²SCAN+rVV10": -12.2, "r²SCAN": -11.2, "PBEsol": -12.2, "LDA": -12.5, "HSE06": -9.4}, "d33f_pm_per_V": {"r²SCAN+rVV10": 6.9, "r²SCAN": 6.64, "PBEsol": 6.79, "LDA": 6.54, "HSE06": 6.24}, "e31f_C_per_m2": {"r²SCAN+rVV10": -1.43, "r²SCAN": -1.34, "PBEsol": -1.34, "LDA": -1.44, "HSE06": -1.21}, "thickness_coupling_kt2_percent": {"r²SCAN+rVV10": 11.4, "r²SCAN": 10.5, "PBEsol": 9.9, "LDA": 10.5, "HSE06": 9.8}, "C33_GPa": {"r²SCAN+rVV10": 204, "r²SCAN": 203, "PBEsol": 197, "LDA": 215, "HSE06": 204}, "C11_GPa": {"r²SCAN+rVV10": 209, "r²SCAN": 207, "PBEsol": 198, "LDA": 215, "HSE06": 210}, "C12_GPa": {"r²SCAN+rVV10": 126, "r²SCAN": 122, "PBEsol": 117, "LDA": 131, "HSE06": 116}, "C13_GPa": {"r²SCAN+rVV10": 112, "r²SCAN": 107, "PBEsol": 104, "LDA": 117, "HSE06": 101}, "C44_GPa": {"r²SCAN+rVV10": 41, "r²SCAN": 42, "PBEsol": 39, "LDA": 41, "HSE06": 46}, "sound_speed_along_c_km_per_s": {"r²SCAN+rVV10": 6.76, "r²SCAN": 6.74, "PBEsol": 6.61, "LDA": 6.8, "HSE06": 6.74}, "gap_eV": {"r²SCAN+rVV10": 1.82, "r²SCAN": 1.86, "PBEsol": 1.28, "LDA": 1.39, "HSE06": 3.09}, "lattice_constants_A": {"r²SCAN+rVV10": [3.235, 5.169], "r²SCAN": [3.244, 5.184], "PBEsol": [3.24, 5.189], "LDA": [3.2, 5.128], "HSE06": [3.253, 5.193]}, "what_explains_them_in_r²SCAN+rVV10": {"c_over_a": 1.598, "mean_u": 0.3821, "least_and_most_buckling_of_a_column_A": [0.6, 0.62], "volume_per_cation_site_A3": 23.42, "density_g_per_cm3": 5.041, "by_element": {"Zn": {"coordination": 4.0, "bond_A": 1.97, "bader_charge_e": 1.28, "born_charge_11_33_e": [2.03, 2.08], "shift_against_O_pm_per_MV_per_cm": 0.3, "shift_against_O_pm_per_percent_of_strain": 1.35}, "Mg": {"coordination": 4.0, "bond_A": 1.96, "bader_charge_e": 1.73, "born_charge_11_33_e": [1.9, 1.97], "shift_against_O_pm_per_MV_per_cm": 0.26, "shift_against_O_pm_per_percent_of_strain": 1.46}, "O": {"coordination": 4.0, "bond_A": 1.967, "bader_charge_e": -1.39, "born_charge_11_33_e": [-2.0, -2.05]}}, "effective_polar_frequency_11_33_per_cm": [432, 401], "ions'_part_of_the_permittivity_33": {"linear": 4.62, "between fields of ±1 MV/cm": 4.62}, "with_the_ions_clamped": {"e33_C_per_m2": -0.54, "C33_GPa": 299}, "ions'_part_of_e33_C_per_m2": {"linear": 1.95, "between strains of ±0.5%": 1.95}}}}, "changes": {"from": "ZnO with Mg on 25% of the cation sites, stress-free", "the wurtzite phase's static permittivity along c": {"r²SCAN+rVV10": 0.0, "r²SCAN": 0.0, "PBEsol": 0.0, "LDA": 0.0, "HSE06": 0.0, "methods_agree_on_the_sign": "too close to tell"}, "the wurtzite phase's e33, in C/m²": {"r²SCAN+rVV10": 0.0, "r²SCAN": 0.0, "PBEsol": 0.0, "LDA": 0.01, "HSE06": 0.0, "methods_agree_on_the_sign": "too close to tell"}, "the wurtzite phase's d33 with its plane clamped, in pm/V": {"r²SCAN+rVV10": 0.0, "r²SCAN": 0.01, "PBEsol": 0.0, "LDA": 0.01, "HSE06": 0.0, "methods_agree_on_the_sign": "too close to tell"}, "the wurtzite phase's thickness coupling kt², in %": {"r²SCAN+rVV10": 0.0, "r²SCAN": 0.0, "PBEsol": 0.0, "LDA": 0.0, "HSE06": 0.1, "methods_agree_on_the_sign": "too close to tell"}, "the wurtzite phase's C33, in GPa": {"r²SCAN+rVV10": 0, "r²SCAN": 0, "PBEsol": 0, "LDA": 0, "HSE06": 0, "methods_agree_on_the_sign": "too close to tell"}}, "r²SCAN+rVV10_structure_of_the_wurtzite_phase": {"cell_A": [[9.705, 0.0, 0.0], [0.0, 11.206, 0.0], [0.0, 0.0, 10.338]], "fractional_positions": {"Zn": "0.0005 0.9999 0.9995; 0.1664 0.2504 0.0003; 0.0004 0.1670 0.2497; 0.1676 0.4185 0.2504; 0.9986 0.9989 0.4993; 0.0009 0.1672 0.7493; 0.1659 0.4159 0.7500; 0.9998 0.4986 0.9993; 0.1660 0.7504 0.9994; 0.9997 0.6673 0.2489; 0.1677 0.9185 0.2498; 0.0006 0.4999 0.4986; 0.1667 0.7499 0.4988; 0.9999 0.6666 0.7494; 0.1654 0.9163 0.7490; 0.3344 0.1662 0.2504; 0.4990 0.4157 0.2507; 0.3349 0.9990 0.5013; 0.5002 0.2498 0.5014; 0.3320 0.1679 0.7506; 0.5000 0.4168 0.7518; 0.4997 0.7508 0.0003; 0.3338 0.6666 0.2495; 0.3330 0.4999 0.5005; 0.5010 0.7506 0.4996; 0.3333 0.6681 0.7498; 0.5021 0.9165 0.7520; 0.6667 0.0011 0.0039; 0.8340 0.2493 0.0003; 0.8337 0.4163 0.2502; 0.8335 0.2497 0.4997; 0.8344 0.4160 0.7500; 0.8336 0.7495 0.0006; 0.8325 0.7505 0.4995; 0.6668 0.6666 0.7518; 0.8322 0.9164 0.7513", "Mg": "0.1669 0.2494 0.4983; 0.3307 0.0006 0.9980; 0.4985 0.2509 0.9991; 0.3330 0.5009 0.9982; 0.4980 0.9164 0.2489; 0.6663 0.1678 0.2507; 0.6667 0.9989 0.5004; 0.6679 0.1657 0.7512; 0.6669 0.4987 0.9995; 0.6666 0.6652 0.2492; 0.8349 0.9163 0.2483; 0.6666 0.5002 0.5012", "O": "0.0002 0.0003 0.1906; 0.1673 0.2508 0.1921; 0.0006 0.1664 0.4411; 0.1672 0.4159 0.4412; 0.9989 0.9999 0.6908; 0.1666 0.2502 0.6882; 0.0004 0.1666 0.9404; 0.1672 0.4168 0.9409; 0.0001 0.5002 0.1907; 0.1669 0.7508 0.1909; 0.9997 0.6668 0.4404; 0.1671 0.9171 0.4411; 0.0001 0.5000 0.6901; 0.1663 0.7499 0.6899; 0.9998 0.6660 0.9406; 0.1661 0.9165 0.9400; 0.3338 0.0003 0.1881; 0.5006 0.2496 0.1894; 0.3335 0.1662 0.4417; 0.5006 0.4168 0.4421; 0.3339 0.9998 0.6930; 0.5013 0.2495 0.6934; 0.3330 0.1669 0.9416; 0.4996 0.4173 0.9428; 0.3337 0.5004 0.1886; 0.5011 0.7501 0.1918; 0.3338 0.6665 0.4409; 0.5008 0.9168 0.4393; 0.3332 0.5004 0.6922; 0.5007 0.7504 0.6911; 0.3331 0.6672 0.9409; 0.4993 0.9182 0.9434; 0.6666 0.0002 0.1954; 0.8330 0.2495 0.1915; 0.6665 0.1655 0.4413; 0.8326 0.4170 0.4416; 0.6669 0.0006 0.6902; 0.8329 0.2493 0.6913; 0.6654 0.1672 0.9415; 0.8329 0.4161 0.9410; 0.6665 0.4994 0.1901; 0.8321 0.7500 0.1916; 0.6666 0.6654 0.4396; 0.8323 0.9166 0.4387; 0.6670 0.5000 0.6914; 0.8330 0.7501 0.6910; 0.6664 0.6656 0.9430; 0.8325 0.9168 0.9427"}}, "run_times": ["one phase's search with PET-MAD, and its r²SCAN+rVV10 relaxations in our DFT code, 2 runs (96 atoms): 84 to 314 s each on 8 vCPUs (AMD EPYC, Intel Xeon).", "r²SCAN+rVV10 relaxations and responses to fields and strains, for 1 phase, in our DFT code (96 atoms): 3,471 s on 16 vCPUs (AMD EPYC).", "the phases relaxed again in r²SCAN, in our DFT code, with steps from PET-MAD (96 atoms): 37 s on 8 vCPUs (AMD EPYC).", "r²SCAN relaxations and responses to fields and strains, for 1 phase, in our DFT code (96 atoms): 10,610 s on 16 vCPUs (Intel Xeon).", "the phases relaxed again in PBEsol, in our DFT code, with steps from PET-MAD (96 atoms): 45 s on 8 vCPUs (Intel Xeon).", "PBEsol relaxations and responses to fields and strains, for 1 phase, in our DFT code (96 atoms): 2,916 s on 16 vCPUs (AMD EPYC).", "the phases relaxed again in LDA, in our DFT code, with steps from PET-MAD (96 atoms): 39 s on 8 vCPUs (AMD EPYC).", "LDA relaxations and responses to fields and strains, for 1 phase, in our DFT code (96 atoms): 1,724 s on 16 vCPUs (AMD EPYC).", "HSE06 relaxations and responses to fields and strains, for 1 phase, in our DFT code (96 atoms): 11,023 s on 16 vCPUs (Intel Xeon)."]}